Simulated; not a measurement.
{"formula": "Ag2Ga2Se3S", "space_group": "C2", "property": "electronic permittivity and Born charges", "method": {"name": "HSE06 perturbation theory, with the ions held, on the structure from r²SCAN", "program": "dft", "known_error": "In our tests of HSE06 on 19 crystals without moments, the electronic permittivity was typically 2% from the measured one, and at worst 35% too low."}, "notes": ["The indices and the reflectance, at normal incidence, hold well below the gap and above the vibrations, and the polarisability is by Clausius and Mossotti's relation. A single permittivity is a mean over directions, and the single index and the reflectance follow from the mean electronic permittivity. The principal indices are listed lowest first, and the birefringence is their spread.", "Tensors have x along a and y in the plane of a and b, and a Born tensor is that of the atom at its site's listed position, with a row for each direction of the field. An element's sites are numbered in the structure's order.", "The structure's stability wasn't tested in HSE06.", "The remaining notes are on the crystal's structure and ground state.", "r²SCAN puts Cu's and Ag's filled d levels too high, so such a compound's gap is typically 0.6 to 1.1 eV too narrow, and can close."], "caution": "Some of these results are doubtful; see the notes after them.", "structure": {"cell": {"a": 12.29, "b": 6.012, "c": 5.885, "beta": 118.44}, "sites": [["Ag", "4c", 0.1138, 0, 0.827], ["Ga", "4c", 0.1246, 0.4961, 0.3762], ["Se", "2a", 0, 0.7206, 0], ["Se", "4c", 0.2428, 0.2357, 0.2697], ["S", "2b", 0, 0.3004, 0.5]], "relaxed_in": "r²SCAN", "starting_structure": "a calculated one from the Materials Project"}, "values": {"electronic_permittivity": 6.63, "refractive_index": 2.57, "principal_refractive_indices": [2.54, 2.585, 2.597], "birefringence": 0.056, "reflectance_below_the_gap": 0.194, "electronic_polarisability_Å3_per_formula_unit": 29.8, "electronic_permittivity_tensor": [[6.45, 0, -0.01], [0, 6.74, 0], [-0.01, 0, 6.68]], "born_charges_e": [{"site": "Ag", "mean": 1.15, "tensor": [[1.04, 0.02, -0.13], [0, 1.23, 0.04], [-0.14, -0.03, 1.19]]}, {"site": "Ga", "mean": 2.75, "tensor": [[2.81, 0.05, 0.06], [-0.09, 2.71, 0.31], [0.09, -0.33, 2.72]]}, {"site": "Se1", "mean": -1.87, "tensor": [[-1.28, 0, -0.11], [0, -1.73, 0], [-0.28, 0, -2.61]]}, {"site": "Se2", "mean": -1.87, "tensor": [[-1.75, 0.51, -0.14], [0.6, -2.11, 0.28], [-0.08, 0.29, -1.76]]}, {"site": "S", "mean": -2.18, "tensor": [[-2.91, 0, 0.52], [0, -1.92, 0], [0.55, 0, -1.7]]}]}, "ground_state": {"method": "r²SCAN", "program": "dft", "energy_above_hull_meV_per_atom": 2, "magnetic_order": "none"}, "notes_on_the_results": {"notes": ["Where the gap without exact exchange is narrow or closed, as it is here, HSE06's electronic permittivity can be far off."]}, "run_times": {"this_property": ["HSE06 single point (8 atoms, 48 k-points): 79 s on 16 vCPUs (AMD EPYC).", "HSE06 DFPT permittivity and Born charges with their ground state (8 atoms, 48 k-points, 96-point k-mesh for the field's response in a reduced basis, 2×2×2 k-mesh for the exact exchange in that response): 15 min on 32 vCPUs (Intel Xeon).", "Together these used 8.6 vCPU-hours."]}}